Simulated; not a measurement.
{"formula": "LiInSe2", "space_group": "Pna2_1", "property": "relaxed structure and formation energy", "method": {"name": "r²SCAN+rVV10", "program": "dft"}, "notes": ["A learned potential took the relaxation's first steps, and DFT finished it. No distortion of lower symmetry was looked for, except any that an order of spins or orbitals brings, so the crystal may be unstable against one.", "The hull is built from a list of measured and predicted phases of these elements, in the same method. Most of those were relaxed by a learned potential and then loosely by DFT, which in a few left the potential's cell as it was.", "A label such as Se1 counts that element's sites, in the structure's order.", "The formation energy is relative to bcc Li, fcc In and trigonal Se.", "The gap in r²SCAN+rVV10 is typically 20 to 30% too narrow, by our tests."], "values": {"formation_energy_eV_per_atom": -1.026, "energy_above_hull_meV_per_atom": 0, "cohesive_energy_eV_per_atom": 3.44, "band_gap_eV": 2.17, "gap_is_direct": true, "least_direct_gap_eV": 2.17, "density_g_per_cm3": 4.48, "volume_Å3_per_atom": 25.92, "magnetic_order": "none", "dimensions_of_bonding": 3, "is_polar": true, "nearest_neighbours_Å": {"Li–Se": 2.53, "In–Se": 2.58}, "neighbours": {"Li": "4 Se (2 at 2.53, 1 at 2.54 and 1 at 2.55 Å) [LiSe₄ tetrahedron]", "In": "4 Se (1 at 2.58, 2 at 2.59 and 1 at 2.60 Å) [InSe₄ tetrahedron]", "Se1": "2 Li at 2.53 Å and 2 In at 2.58 and 2.60 Å", "Se2": "2 Li at 2.54 and 2.55 Å and 2 In at 2.59 Å"}, "lowest_mixture_of_other_formulas": [{"formula": "LiIn5Se8", "space_group": "F-43m", "share_of_atoms": 0.7, "formation_energy_eV_per_atom": -0.779, "structure_is_from": "Alexandria"}, {"formula": "Li2Se", "space_group": "Fm-3m", "share_of_atoms": 0.3, "formation_energy_eV_per_atom": -1.42, "structure_is_from": "the Materials Project"}], "energy_above_that_mixture_meV_per_atom": -54}, "measured": ["The measured band gap is about 2.83 eV, at room temperature, by optical transmission, on a single crystal, taken here to be of the form with space group Pna2_1 (Zheng et al., Scientific Reports, 2024).", "The measured Debye temperature is 265 K, from the low-temperature heat capacity (Gmelin and Honle, Thermochimica Acta, 1995).", "The measured standard entropy is 36.65 J/(K·mol of atoms), with an excess heat capacity below about 80 K, at 298 K, by adiabatic calorimetry (Gmelin and Honle, Thermochimica Acta, 1995).", "The measured linear thermal expansion is 9.97 × 10⁻⁶/K, from 303 to 703 K, by x-ray diffraction, on a powder (Atuchin et al., Molecules, 2022). Expansion usually quickens as a crystal warms, so a value that takes in higher temperatures tends to lie above the one at 300 K.", "A measured gap includes the effects of vibrations and of spin–orbit coupling, which usually narrow it, and an optical one is lower again by the exciton's binding. Where the gap is indirect, a value that isn't said to be direct or indirect may be the lowest direct gap.", "Measured: band gap 2.86 eV.", "Measured: band gap 2.83 eV (298 K).", "Measured: band gap 2.85 eV.", "Measured: density 4.47 g/cm³ (orthorhombic)."], "structure": {"cell": {"a": 7.22, "b": 8.419, "c": 6.824}, "sites": [["Li", "4a", 0.0872, 0.1233, 0], ["In", "4a", 0.0802, 0.6257, 0.0019], ["Se", "4a", 0.0811, 0.6307, 0.3823], ["Se", "4a", 0.0824, 0.121, 0.3722]], "relaxed_in": "r²SCAN+rVV10", "before_relaxation": {"source": "a calculated one from the Materials Project", "space_group": "Pna2_1", "cell": {"a": 7.246, "b": 8.485, "c": 6.863}, "sites": [["Li", "4a", 0.0879, 0.1233, 0], ["In", "4a", 0.0816, 0.6252, 0.0009], ["Se", "4a", 0.0789, 0.6296, 0.3803], ["Se", "4a", 0.0811, 0.1222, 0.373]]}}, "notes_on_the_results": {"notes": ["Through its 4 Se, Li shares corners with 4 Li (Li–Se–Li 111 to 112°) and 8 In. Through its 4 Se, In shares corners with 8 Li and 4 In (In–Se–In 107 to 108°).", "Another structure of this formula, one from the Materials Project in space group I-42d, lies 1 meV per atom below the crystal, which counts as a tie, and has nearly the same volume.", "The relaxed crystal is itself among the listed phases, one from the Materials Project, and the Materials Project or the COD lists a sample in its space group.", "No moments survive from a start with parallel spins.", "The band gap is direct, at Γ."], "on_the_method": {"known_error": "On compounds with a large volume per atom in our tests, it missed measured formation enthalpies by 0.06 eV per atom and volumes by 1.7% on average. Its competing phases and elements may have used any of our builds. Put on one zero, their energies agreed within 0.13 meV per atom in nine of ten, but about one magnetic run in fifty ended in another state."}}, "run_times": {"relaxation_and_ground_state": ["r²SCAN+rVV10 single point (16 atoms, 24 k-points, spin-polarised): 25 s on 4 vCPUs (AMD EPYC).", "r²SCAN+rVV10 single point (16 atoms, 96 k-points): 11 s on 16 vCPUs (AMD EPYC).", "r²SCAN+rVV10 relaxation (16 atoms, 24 k-points, 5 steps): 14 s on 16 vCPUs (AMD EPYC).", "r²SCAN+rVV10 single point with band energies (16 atoms, 24 k-points, bands at 54 k-points): 9 s on 16 vCPUs (AMD EPYC).", "r²SCAN+rVV10 single point with band energies (16 atoms, 24 k-points, bands at 4 k-points): 15 s on 4 vCPUs (AMD EPYC).", "Together these used 12 vCPU-minutes."]}}